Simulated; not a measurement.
{"formula": "Cs2MnV2O6Br2", "space_group": "Cmm2", "property": "lattice thermal conductivity", "of": {"temperature_K": 600}, "method": {"name": "the phonons' Boltzmann equation by relaxation times, with three-phonon and isotope scattering but none by spins, and wave-like tunnelling between branches, on forces from r²SCAN+U", "program": "The DFT code and phono3py 4.13, with our own scripts for the force constants", "known_error": "In our tests near 300 K, some in PBEsol, crystals that were too anharmonic for this method or had imaginary modes came out at 0.3 to 4 times the measured value."}, "notes": ["The crystal is taken as perfectly ordered, and any mixing of its elements on one kind of site, as in a solid solution, would usually lower the conductivity, and greatly if their masses differ widely.", "An element's sites are numbered in the order in which the structure lists them.", "Wavevectors q are in the reciprocal axes of the conventional cell.", "The remaining notes are on the crystal's structure and ground state.", "In our tests on oxides of divalent Mn or Ni, the gap in r²SCAN with a U was mostly too narrow, by up to 1.8 eV.", "r²SCAN+U can choose the wrong magnetic order, or give one to a crystal that really has none."], "caution": "Some of these results are doubtful; see the notes after them.", "structure": {"cell": {"a": 5.671, "b": 17.862, "c": 5.724}, "sites": [["Cs", "4e", 0, 0.3656, 0], ["Mn", "2a", 0, 0, 0.467], ["V", "4e", 0, 0.1999, 0.4943], ["O", "4c", 0.25, 0.25, 0.3833], ["O", "4e", 0, 0.1117, 0.3972], ["O", "4e", 0, 0.2018, 0.7769], ["Br", "2a", 0, 0, 0.9275], ["Br", "2b", 0, 0.5, 0.4745]], "relaxed_in": "r²SCAN+U (U = 1.7 eV on Mn and 1 eV on V)", "starting_structure": "a calculated one from the Materials Project"}, "values": {"conductivity_W_per_m_K": null}, "ground_state": {"method": "r²SCAN+U", "program": "dft", "energy_above_hull_meV_per_atom": 11, "magnetic_order": "antiferromagnetic"}, "notes_on_the_results": {"notes": ["The conductivity isn't settled, since the fitted force constants give imaginary phonons, among them a long sound wave of 6i cm⁻¹ at q = (0, 0, 1/7) (in the Brillouin zone of Cmm2), moving the atoms mostly along a, with 39% of its kinetic energy on Cs, 26% on Br (15% on Br2 and 11% on Br1), 18% on O and 11% on V, which may be the fit's error or a real instability.", "With the imaginary modes simply left out, phono3py gives 0.74 W/(m K) at 600 K, as a mean over directions, with principal values from 0.34 to 1.1. That is by relaxation times and tunnelling, and without four-phonon scattering. It may be far off, and counts as no value. In our test in DFT, five real crystals with modes of up to 110i cm⁻¹ came out at 0.3 to 1.9 times their measured conductivities.", "The forces are those of the antiferromagnetic state that was calculated, at 0 K. Its spins then have less symmetry than the crystal, so the fit averages the force constants over their domains, and misses the harmonic forces by 0.6%. Heat that the spins carry is left out, and so is their scattering of phonons. That scattering would lower the lattice's part, above all where the spins are disordered. In our test at 300 K, MnF₂, MnO and MnTe, and NiO and Fe₂O₃ with a U, came out at 0.7 to 1.4 times their measured conductivities, but Cr₂O₃ at 3.4 times.", "In its harmonic spectrum, by frozen waves, a mode at Γ or on the zone's boundary is too soft, beside the calculation's noise, to be sure of its frequency or that it's real."]}, "run_times": {"this_property": ["Drawing of randomly displaced supercells: 3 s on 4 vCPUs (AMD EPYC).", "r²SCAN+U single point, 58 runs (spin-polarised): from 18 s (78 atoms, 2 k-points) to 84 s (130 atoms, 4 k-points) on 16 vCPUs, summing to 38 min.", "PBEsol+U single point (26 atoms, 18 k-points, spin-polarised): 22 s on 4 vCPUs (AMD EPYC).", "PBEsol+U single point (26 atoms, 75 k-points, spin-polarised): 30 s on 16 vCPUs (AMD EPYC).", "PBEsol+U relaxation (26 atoms, 18 k-points, spin-polarised, 8 steps): 22 s on 16 vCPUs (AMD EPYC).", "PBEsol+U single point with band energies, 2 runs (26 atoms, 75 k-points, spin-polarised): 36 s (bands at 18 k-points) and 62 s (bands at 55 k-points) on 16 vCPUs (AMD EPYC).", "PBEsol+U DFPT permittivity and Born charges with their ground state (26 atoms, 32 k-points, further k-points of its own for the field's response, spin-polarised): 2.1 min on 16 vCPUs (AMD EPYC).", "phono3py, harmonic phonons, after a fit of force constants to given forces (13 atoms, 594 q-points): 63 s on 16 vCPUs (AMD EPYC).", "phono3py, phonon Boltzmann transport by relaxation times with three-phonon scattering, after a fit of force constants to given forces (13 atoms, 594 q-points): 2.8 min on 16 vCPUs (AMD EPYC).", "Together these used 13 vCPU-hours."]}}